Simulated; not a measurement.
{"formula": "Tb3Tl5", "space_group": "Cmcm", "property": "surface energy and work function", "of": {"face": "(1 1 0)", "termination": "Tl, with Tb at 0.67 Å beneath it as cut"}, "method": {"name": "r²SCAN on a slab", "program": "our DFT code", "known_error": "In our r²SCAN tests, work functions were 0.2 eV too low on average and up to 0.7 (37 faces of 16 crystals), and five elements' mean surface energies within 21% of measurement; compounds' are untested."}, "notes": ["The surface stress is rough: in our test on one face of a metal, it went from 0.8 to 1.9 N/m with the mesh and the thickness.", "The cut parts a slightly buckled plane of atoms, and a face that ends in the whole plane can have very different values.", "The cut breaks 20.7 Tb–Tl (3.37 to 3.54 Å) and 11.8 Tl–Tl (3.12 to 3.28 Å) bonds per nm², for the two new faces together.", "The slab is bare and stoichiometric. A learned potential (PET-OMat) chose its cut and starting positions, from which r²SCAN relaxed it, with its middle held. A reconstruction may have been missed, and no other thickness was tried.", "The values leave out spin–orbit coupling.", "The remaining notes are on the crystal's structure and ground state.", "Tb is calculated as trivalent, with its 4f electrons held in the core, so their moment and levels are left out. Its PAW file is pslibrary's, regenerated with an added f projector that was set by agreement with VASP.", "The ground state's values with spin–orbit coupling are our DFT code's without it, plus the changes that VASP finds in r²SCAN, since our DFT code can't add it with our PAW files that hold 4f electrons in the core."], "values": {"surface_energy_J_per_m2": 0.85, "work_function_eV": 3.83, "tensile_surface_stress_averaged_over_directions_N_per_m": 1.1, "outer_atoms_move_out_from_slab_middle_A": {"Tl": -0.12}}, "structure": {"cell": {"a": 10.028, "b": 8.118, "c": 10.469}, "sites": [["Tb", "4c", 0, 0.1184, 0.25], ["Tb", "8e", 0.2954, 0, 0], ["Tl", "4c", 0, 0.505, 0.25], ["Tl", "8f", 0, 0.1956, 0.5389], ["Tl", "8g", 0.22, 0.7928, 0.25]], "relaxed_in": "r²SCAN", "starting_structure": "a calculated one from the Materials Project", "slab": {"atoms": 32, "thickness_A": 12.6, "surface_cell": {"a": 6.45, "b": 10.47, "gamma": 90.0}}}, "ground_state": {"method": "r²SCAN", "program": "our DFT code", "energy_above_hull_meV_per_atom": 0, "magnetic_order_without_4f_moments": "none"}, "notes_on_the_results": {"notes": ["Another cut of this face gives 0.81 J/m²."]}, "run_times": {"this_property": ["The learned potential PET-OMat, first guess at the structure, which DFT may not use (16 atoms): 7 s on 4 vCPUs (AMD EPYC).", "The learned potential PET-OMat, screening and relaxations of candidate slabs, 3 runs (at most 112 atoms): from 32 s (1 face) to 4.1 min (12 faces) on 16 vCPUs, summing to 6.0 min.", "Our DFT code, r²SCAN relaxation in a fixed cell, 5 runs (cell with vacuum, 6 steps): from 30 s (16 atoms, 36 k-points) to 2.2 min (32 atoms, 18 k-points) on 16 vCPUs (Intel Xeon), summing to 7.7 min.", "Our DFT code, r²SCAN single point, 8 runs: from 27 s (16 atoms, 567 k-points) to 2.2 min (32 atoms, 45 k-points, cell with vacuum) on 16 vCPUs, summing to 11 min.", "Together these used 6.6 vCPU-hours.", "These runs were for 5 cuts of its faces together."]}}